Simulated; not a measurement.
{"material": "amorphous SiO₂/largely crystalline HfO₂ with an oxide layer of 75% Th and 25% Mg", "family": "dipole layers between amorphous silica and largely crystalline hafnia", "design": {"dopant": "Th", "codopant": "Mg", "share": 25}, "added_cations_1e14_per_cm2": {"Mg": 1.81, "Th": 5.44}, "method": "Learned potentials made this structure. NEP89 quenched the two films, and PET-MAD relaxed them, and then, with every mass set to 25 u, melted the middle of the stack at 5000 K, held it at 3200 K for 4.5 ps, cooled it to 1400 K in 9 ps and then to 100 K, and relaxed it. r²SCAN at 500 eV (PAW, Γ point, dipole correction) then relaxed it for up to 12 steps, towards 0.12 eV/Å. Atoms tagged 0 stayed where the potentials put them, and those tagged 2 moved as one body. The undoped stacks' and crystalline oxides' values were calculated beforehand in the DFT code, with the same PAW files. A threshold shift is the vacuum step of a blank, which is the same stack with a layer of HfO₂, less this stack's.", "check_against_measurements": "This method missed its check: for six elements, differences between mean shifts were 0.32 V off, where 0.25 was allowed and predicting no change gives 0.44. That supports a large change's direction, and not its size. The other quantities are unchecked. No measured shift was compared for Th.", "limits": "There is no silicon channel, gate metal or fixed charge, and the layer was put at the interface by hand. The potentials have no explicit long-range electrostatics. PET-MAD's energies favour large dipoles more than r²SCAN's do, so it probably exaggerates differences between layers. The slab's free faces can set its gap. The melt's height is fixed by an assumed volume for each oxide, which the added thickness mostly repeats.", "note": "This is one small glass. Its step scatters from glass to glass by 0.6 to 1.2 V, depending on the layer, so only the mean of many is a prediction. A state's shares are as the DFT code divides it among the atoms, and another division would give other shares.", "zero_of_the_shifts": "The blank only adds HfO₂ to HfO₂, which should shift nothing, yet its vacuum step lies 0.26 ± 0.05 V from that of the stack with no layer, for an unknown cause. So the zero of these shifts is unsure by about that much, and those from the blank were mostly more negative than the measured ones.", "threshold_shift_of_all_cells_V": {"mean": -0.426, "standard_error": 0.066, "cells": 126, "mean_from_the_stack_with_no_layer": -0.151}, "r2SCAN": {"vacuum_step_hafnia_less_silica_eV": -2.434, "slab_gap_eV": 3.91, "highest_filled_state_shares": {"Si": 0.02, "O": 0.93, "Hf": 0.0, "Th": 0.04, "Mg": 0.0}, "lowest_empty_state_shares": {"Si": 0.0, "O": 0.39, "Hf": 0.61, "Th": 0.0, "Mg": 0.0}, "threshold_shift_V": 0.502, "largest_force_left_eV_per_angstrom": 0.42, "dopants": {"Mg": {"effective_coordination_number": 4.55, "oxygen_bond_angstrom": 2.035, "share_of_its_oxygens_on_Si": 0.44, "share_of_its_oxygens_on_Hf": 0.56}, "Th": {"effective_coordination_number": 5.82, "oxygen_bond_angstrom": 2.347, "share_of_its_oxygens_on_Si": 0.38, "share_of_its_oxygens_on_Hf": 0.54}}, "Si_O_Si_bridges": 42, "oxygens_on_one_Si": 12, "O_O_bonds": 0}, "structure_from_the_learned_potentials": {"cell_angstrom": [10.5, 10.5, 29.0], "elements": "Si O O O O Si Si O O O Si O Si O O Si Si O Si Si O O O O O O O Si O O Si O O O O O O O Si O Si Si O O Si O Si O O O O Si O O O O Si O O O Si O O Si O O Si O O Si Si Si O Hf Hf O O O O O O O O Hf O Hf O O O O O Hf O Hf O Hf O O O O O Hf Hf O O Hf Hf O O O O O Hf Hf O O O O Hf Hf O O O O Hf Hf O O O O Hf Hf O O Hf Hf O Hf Hf O O O Hf O O O O O O O Th O Th O Mg O Th Th O Mg Th O O Th O O", "tags": "0000010110110111001010101011001011000011011001010110110111100001101001002212221211111122212121211221211122121112221111221221121112222221122122111111111111111111111111", "positions_angstrom": [[2.89, 8.423, 5.696], [7.888, 6.806, 6.044], [8.286, 2.009, 7.023], [9.665, 8.575, 5.548], [4.387, 8.602, 5.121], [5.052, 4.128, 14.658], [6.776, 9.222, 8.578], [4.136, 3.482, 9.72], [8.85, 8.368, 12.621], [8.072, 8.752, 7.714], [1.992, 10.175, 11.868], [9.749, 7.281, 10.368], [1.938, 3.24, 6.763], [7.011, 10.474, 9.619], [4.897, 8.008, 14.556], [8.982, 5.903, 9.873], [1.843, 8.073, 8.237], [3.144, 2.26, 6.284], [0.032, 3.444, 11.329], [1.388, 6.0, 6.238], [6.147, 2.198, 10.459], [4.971, 0.527, 5.531], [2.445, 5.492, 9.814], [1.742, 9.541, 5.339], [9.774, 4.639, 10.54], [8.966, 5.626, 8.233], [7.428, 5.9, 10.426], [5.829, 6.838, 13.796], [0.643, 9.047, 7.696], [0.4, 2.81, 6.459], [0.007, 0.712, 10.021], [2.182, 4.626, 6.0], [7.162, 6.232, 17.76], [6.731, 0.285, 14.655], [7.006, 9.18, 5.286], [5.868, 2.868, 5.975], [1.496, 6.551, 7.77], [10.315, 5.756, 5.94], [3.043, 6.74, 10.593], [6.394, 8.077, 9.624], [8.16, 8.385, 6.12], [6.687, 0.786, 11.034], [4.86, 5.494, 13.716], [10.125, 0.452, 6.068], [8.85, 5.644, 6.609], [2.323, 0.979, 12.837], [0.329, 9.528, 6.158], [2.367, 8.028, 9.776], [4.987, 1.571, 8.035], [10.021, 1.981, 10.886], [4.647, 6.51, 10.46], [9.874, 1.693, 7.04], [9.642, 9.891, 10.392], [7.82, 1.179, 12.127], [2.157, 7.042, 5.261], [3.481, 3.108, 18.333], [6.188, 6.932, 10.719], [1.664, 3.412, 11.025], [10.274, 3.471, 12.939], [5.635, 9.435, 7.451], [4.702, 1.822, 6.442], [6.578, 3.609, 8.337], [3.113, 8.473, 7.313], [9.824, 8.606, 11.409], [1.566, 0.329, 10.42], [1.97, 3.516, 8.348], [2.585, 3.922, 9.762], [10.328, 1.296, 8.525], [8.047, 4.34, 6.145], [5.444, 2.722, 9.135], [7.188, 3.207, 6.867], [5.518, 9.542, 5.838], [3.489, 2.177, 22.051], [10.488, 0.707, 23.445], [1.183, 5.7, 16.919], [6.984, 2.177, 22.056], [5.234, 4.664, 23.821], [5.24, 7.106, 23.872], [6.782, 8.92, 18.032], [5.24, 9.914, 23.818], [8.702, 9.076, 20.023], [6.561, 3.545, 14.408], [4.935, 5.864, 19.14], [3.509, 9.614, 19.677], [8.703, 3.53, 16.076], [10.382, 4.917, 19.788], [10.486, 4.705, 21.864], [10.483, 7.428, 22.059], [10.494, 9.956, 21.86], [1.469, 1.654, 16.5], [1.741, 9.911, 23.815], [7.141, 10.432, 16.569], [3.486, 4.706, 21.866], [3.474, 4.599, 19.744], [10.487, 2.18, 22.058], [6.97, 5.03, 19.523], [3.802, 8.716, 17.98], [3.487, 7.426, 22.062], [8.735, 4.664, 23.82], [4.989, 0.648, 19.646], [6.991, 7.424, 22.053], [1.546, 2.245, 18.383], [8.674, 7.732, 18.041], [10.417, 9.016, 18.039], [1.741, 1.853, 23.868], [3.49, 0.707, 23.443], [5.383, 2.159, 18.387], [8.733, 7.109, 23.879], [0.295, 8.011, 14.837], [5.173, 4.829, 16.159], [8.742, 3.651, 20.024], [3.493, 9.951, 21.861], [6.987, 5.958, 23.448], [8.735, 3.294, 22.347], [5.312, 3.567, 20.198], [1.721, 8.723, 20.263], [1.814, 5.651, 18.911], [1.292, 4.519, 15.391], [6.986, 0.709, 23.447], [8.736, 8.544, 22.344], [5.283, 8.674, 20.293], [1.734, 4.661, 23.82], [8.741, 9.917, 23.812], [8.831, 6.227, 19.683], [8.795, 2.594, 17.83], [1.736, 8.542, 22.344], [5.366, 1.024, 16.799], [0.104, 3.816, 18.066], [6.208, 7.319, 12.301], [5.235, 1.858, 23.874], [5.236, 3.296, 22.346], [5.24, 8.542, 22.345], [1.731, 7.103, 23.874], [6.987, 9.954, 21.863], [10.482, 5.957, 23.45], [6.769, 9.977, 19.781], [1.649, 3.484, 20.248], [1.738, 3.295, 22.344], [3.484, 5.956, 23.451], [8.791, 1.018, 16.456], [8.735, 1.857, 23.873], [6.988, 4.702, 21.865], [0.183, 10.012, 19.708], [6.928, 3.586, 18.108], [7.338, 1.07, 18.59], [9.922, 6.467, 17.141], [0.806, 9.033, 12.14], [2.744, 6.75, 16.269], [2.069, 0.534, 19.274], [10.2, 1.326, 18.87], [4.493, 0.139, 13.84], [7.142, 6.565, 14.735], [8.343, 2.092, 14.049], [10.372, 1.026, 14.326], [8.781, 7.784, 14.437], [5.494, 0.152, 11.948], [1.574, 2.662, 14.3], [4.891, 7.083, 17.111], [8.482, 8.812, 16.166], [7.269, 4.897, 16.037], [2.359, 7.66, 14.003], [3.948, 2.954, 14.392], [2.535, 9.703, 15.012], [0.353, 10.003, 15.899], [3.273, 9.27, 12.351], [2.535, 6.644, 12.104]]}, "structure_after_r2SCAN": {"cell_angstrom": [10.5, 10.5, 29.0], "elements": "Si O O O O Si Si O O O Si O Si O O Si Si O Si Si O O O O O O O Si O O Si O O O O O O O Si O Si Si O O Si O Si O O O O Si O O O O Si O O O Si O O Si O O Si O O Si Si Si O Hf Hf O O O O O O O O Hf O Hf O O O O O Hf O Hf O Hf O O O O O Hf Hf O O Hf Hf O O O O O Hf Hf O O O O Hf Hf O O O O Hf Hf O O O O Hf Hf O O Hf Hf O Hf Hf O O O Hf O O O O O O O Th O Th O Mg O Th Th O Mg Th O O Th O O", "tags": "0000010110110111001010101011001011000011011001010110110111100001101001002212221211111122212121211221211122121112221111221221121112222221122122111111111111111111111111", "positions_angstrom": [[2.89, 8.423, 5.696], [7.888, 6.806, 6.044], [8.286, 2.009, 7.023], [9.665, 8.575, 5.548], [4.387, 8.602, 5.121], [5.05, 3.95, 14.308], [6.776, 9.222, 8.578], [4.156, 3.399, 9.766], [9.076, 8.345, 12.706], [8.072, 8.752, 7.714], [2.144, 10.033, 11.695], [9.788, 7.212, 10.398], [1.938, 3.24, 6.763], [7.024, 10.521, 9.496], [5.099, 7.71, 14.523], [8.998, 5.873, 9.843], [1.843, 8.073, 8.237], [3.144, 2.26, 6.284], [0.073, 3.439, 11.239], [1.388, 6.0, 6.238], [6.254, 2.253, 10.43], [4.971, 0.527, 5.531], [2.641, 5.484, 9.607], [1.742, 9.541, 5.339], [9.772, 4.558, 10.421], [8.966, 5.626, 8.233], [7.452, 5.861, 10.397], [5.983, 6.611, 13.64], [0.643, 9.047, 7.696], [0.4, 2.81, 6.459], [0.088, 0.637, 9.974], [2.182, 4.626, 6.0], [7.158, 5.989, 17.38], [6.8, 0.044, 14.24], [7.006, 9.18, 5.286], [5.868, 2.868, 5.975], [1.496, 6.551, 7.77], [10.315, 5.756, 5.94], [3.084, 6.701, 10.507], [6.453, 8.098, 9.648], [8.16, 8.385, 6.12], [6.707, 0.78, 10.903], [4.958, 5.328, 13.36], [10.125, 0.452, 6.068], [8.85, 5.644, 6.609], [2.455, 0.856, 12.628], [0.329, 9.528, 6.158], [2.382, 8.012, 9.767], [4.987, 1.571, 8.035], [10.23, 1.903, 10.911], [4.694, 6.548, 10.498], [9.874, 1.693, 7.04], [9.721, 9.822, 10.379], [7.949, 0.989, 11.877], [2.157, 7.042, 5.261], [3.401, 2.843, 17.82], [6.245, 6.921, 10.686], [1.714, 3.516, 11.026], [10.241, 3.516, 12.83], [5.635, 9.435, 7.451], [4.702, 1.822, 6.442], [6.578, 3.609, 8.337], [3.113, 8.473, 7.313], [9.935, 8.548, 11.398], [1.655, 0.19, 10.263], [1.97, 3.516, 8.348], [2.644, 3.92, 9.727], [10.328, 1.296, 8.525], [8.047, 4.34, 6.145], [5.469, 2.71, 9.127], [7.188, 3.207, 6.867], [5.518, 9.542, 5.838], [3.378, 1.952, 21.536], [10.377, 0.481, 22.929], [1.193, 5.84, 16.378], [6.873, 1.951, 21.54], [5.122, 4.439, 23.306], [5.128, 6.88, 23.357], [6.683, 8.667, 17.601], [5.129, 9.688, 23.302], [8.593, 8.83, 19.545], [6.491, 3.24, 14.057], [4.914, 5.627, 18.809], [3.382, 9.429, 19.17], [8.681, 3.297, 15.712], [10.262, 4.815, 19.162], [10.374, 4.479, 21.349], [10.372, 7.203, 21.544], [10.383, 9.73, 21.345], [1.406, 1.374, 16.081], [1.63, 9.685, 23.3], [7.17, 10.123, 16.109], [3.375, 4.48, 21.35], [3.376, 4.352, 19.232], [10.375, 1.954, 21.543], [6.878, 4.762, 19.133], [3.669, 8.587, 17.484], [3.376, 7.2, 21.546], [8.623, 4.439, 23.304], [4.884, 0.433, 19.1], [6.88, 7.198, 21.537], [1.44, 2.059, 17.942], [8.597, 7.494, 17.827], [10.365, 8.777, 17.586], [1.63, 1.627, 23.352], [3.378, 0.481, 22.927], [5.28, 1.942, 17.827], [8.622, 6.883, 23.364], [0.494, 7.251, 14.978], [5.151, 4.605, 15.804], [8.628, 3.433, 19.508], [3.382, 9.725, 21.345], [6.876, 5.733, 22.933], [8.624, 3.069, 21.831], [5.214, 3.257, 19.702], [1.633, 8.48, 19.766], [1.848, 5.427, 18.378], [1.341, 4.294, 15.254], [6.875, 0.483, 22.931], [8.625, 8.319, 21.828], [5.157, 8.456, 19.779], [1.623, 4.435, 23.305], [8.63, 9.692, 23.296], [8.55, 6.017, 19.506], [8.713, 2.34, 17.464], [1.625, 8.316, 21.828], [5.302, 0.768, 16.225], [-0.033, 3.477, 17.671], [6.364, 7.329, 12.251], [5.123, 1.632, 23.359], [5.125, 3.071, 21.831], [5.129, 8.317, 21.83], [1.619, 6.878, 23.358], [6.876, 9.729, 21.348], [10.371, 5.731, 22.934], [6.616, 9.784, 19.294], [1.581, 3.279, 19.747], [1.626, 3.069, 21.829], [3.373, 5.731, 22.936], [8.784, 0.749, 16.011], [8.624, 1.632, 23.358], [6.877, 4.476, 21.349], [0.115, 9.794, 19.232], [6.828, 3.341, 17.619], [7.234, 0.806, 18.072], [9.964, 6.067, 17.48], [0.943, 8.942, 12.078], [2.983, 6.496, 15.864], [1.941, 0.336, 18.841], [10.092, 1.058, 18.425], [4.566, 0.252, 13.702], [7.306, 6.148, 14.456], [8.39, 1.952, 13.757], [10.427, 0.873, 13.916], [8.929, 7.297, 14.276], [5.46, 0.232, 11.774], [1.552, 2.536, 13.994], [4.953, 6.921, 16.863], [8.488, 8.485, 15.828], [7.195, 4.572, 15.802], [2.632, 7.519, 13.795], [3.922, 2.794, 14.045], [2.415, 9.516, 14.738], [0.296, 9.82, 15.472], [3.428, 9.133, 12.176], [2.443, 6.441, 11.949]]}, "run_times": ["melt and quench of 2 cells with the learned potential PET-MAD, 64 runs (166 atoms): 3,061 to 6,061 s each on 4 vCPUs (AMD EPYC, Intel Xeon).", "r²SCAN relaxation, 127 runs (166 atoms): 162 to 914 s each on 16 vCPUs (AMD EPYC, Intel Xeon).", "HSE06 single point, 4 runs (166 atoms): 492 to 948 s each on 16 vCPUs (AMD EPYC, Intel Xeon)."]}